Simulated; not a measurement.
{"formula": "BaHo2PdO5", "space_group": "P4/mbm", "property": "lattice thermal conductivity", "of": {"temperature_K": 600}, "method": {"name": "the phonons' Boltzmann equation with three-phonon, four-phonon and isotope scattering, and wave-like tunnelling between branches, on forces from r²SCAN", "program": "Our DFT code, phono3py 4.13 and FourPhonon 1.3, with our own scripts for the force constants", "known_error": "In our test of r²SCAN near 300 K on 7 crystals with such strongly damped phonons, it was typically a factor of 1.4 from the measured value, and mostly too low."}, "notes": ["The conductivity is a mean over directions, for the perfect lattice as it is at 0 K, whether or not that survives to this temperature.", "The force constants were fitted to the forces in 66 randomly displaced supercells, with Born charges found by perturbation theory in our DFT code with r²SCAN.", "The strongest bonds set the cubic forces' share, which says little of a loosely held atom.", "The carriers' medians are weighted by the heat that each mode carries, and that of the free path needn't be the product of the other two. These medians follow whichever modes still carry the heat, so more scattering can raise them.", "Branches are counted from the lowest at each wavevector.", "The phonons' mesh has 441 wavevectors, and a listed mode's share of the heat is that of all its equivalent wavevectors together. The modes nearest Γ also stand for the longer waves that the mesh misses, so their shares, and those of the lowest frequencies, depend on the mesh. The four-phonon rates are sampled at random, so the lifetime and share of a mode that is scattered mostly that way can be far off.", "Tunnelling between branches is in the conductivity, and is left out of the shares of the heat and of the medians.", "The 4f levels of Ho, which scatter phonons and hold heat in a real crystal, are left out.", "Wavevectors q are in the reciprocal axes of the conventional cell.", "Our tests of these vibrations against measurement had no crystal with a partly filled 4f shell in the core.", "The remaining notes are on the crystal's structure and ground state.", "Ho is calculated as trivalent, with its 4f electrons held in the core, so their moment and levels are left out. Its PAW file is pslibrary's, regenerated with an added f projector that was set by agreement with VASP.", "The gap in r²SCAN is usually too narrow, but the 4f levels that are left out, above all Pr's and Tb's, can really lie inside a wide gap, and make the real one narrower still."], "caution": "Some of these results are doubtful; see the notes after them.", "structure": {"cell": {"a": 6.48, "c": 5.847}, "sites": [["Ba", "2a", 0, 0, 0], ["Ho", "4h", 0.1731, 0.6731, 0.5], ["Pd", "2d", 0, 0.5, 0], ["O", "2b", 0, 0, 0.5], ["O", "8k", 0.3592, 0.8592, 0.2603]], "relaxed_in": "r²SCAN", "starting_structure": "a measured one from the Crystallography Open Database"}, "values": {"conductivity_W_per_m_K": 1.8, "conductivity_by_axis_W_per_m_K": {"a": 1.7, "b": 1.7, "c": 2.2}, "isotopically_pure_conductivity_W_per_m_K": 1.8, "conductivity_in_100_nm_grains_W_per_m_K": 1.7, "conductivity_by_axis_within_one_100_nm_grain_W_per_m_K": {"a": 1.5, "b": 1.5, "c": 2.0}, "frequency_below_which_heat_is_carried_in_100_nm_grains_cm-1": {"50%": 78, "90%": 407}, "percent_of_heat_by_the_lowest_three_branches_in_100_nm_grains": 50, "lattice_thermal_diffusivity_mm2_per_s": 0.64, "isochoric_heat_capacity_MJ_per_m3_K": 2.88, "heat_carriers": {"median_free_path_nm": 4.4, "median_speed_km_per_s": 2.5, "median_lifetime_ps": 1.8, "percent_of_heat_capacity_that_carries_half_the_heat": 1.5}, "frequency_below_which_heat_is_carried_cm-1": {"50%": 64, "90%": 384}, "percent_of_heat_by_frequency_cm-1": {"0 to 100": 63, "100 to 200": 17, "200 to 300": 7, "300 to 400": 5, "400 to 500": 2, "500 to 600": 0, "600 to 700": 7}, "percent_of_heat_by_branch": {"1": 16, "2": 21, "3": 18, "4": 2, "5": 3, "6": 1, "7 to 54": 39}, "modes_that_carry_the_most_heat": [{"branch": 3, "at": "q = (0, 0, 1/9)", "equivalent_wavevectors": 2, "frequency_cm-1": 37, "speed_km_per_s": 5.6, "lifetime_ps": 15, "percent_of_heat": 4.5}, {"branch": 2, "at": "q = (1/7, 0, 1/9)", "equivalent_wavevectors": 8, "frequency_cm-1": 30, "speed_km_per_s": 3.0, "lifetime_ps": 12, "percent_of_heat": 3.9}, {"branch": 3, "at": "q = (1/7, 0, 1/9)", "equivalent_wavevectors": 8, "frequency_cm-1": 49, "speed_km_per_s": 4.8, "lifetime_ps": 4.3, "percent_of_heat": 3.9}, {"branch": 3, "at": "q = (1/7, 0, 0)", "equivalent_wavevectors": 4, "frequency_cm-1": 37, "speed_km_per_s": 4.9, "lifetime_ps": 5.7, "percent_of_heat": 3.2}, {"branch": 2, "at": "q = (1/7, 0, 0)", "equivalent_wavevectors": 4, "frequency_cm-1": 23, "speed_km_per_s": 3.0, "lifetime_ps": 13, "percent_of_heat": 2.8}, {"branch": 3, "at": "q = (1/7, 1/7, 1/9)", "equivalent_wavevectors": 8, "frequency_cm-1": 62, "speed_km_per_s": 4.6, "lifetime_ps": 3.1, "percent_of_heat": 2.3}, {"branch": 1, "at": "q = (1/7, 0, 1/9)", "equivalent_wavevectors": 8, "frequency_cm-1": 28, "speed_km_per_s": 2.8, "lifetime_ps": 7.5, "percent_of_heat": 2.2}, {"branch": 2, "at": "q = (1/7, 1/7, 1/9)", "equivalent_wavevectors": 8, "frequency_cm-1": 38, "speed_km_per_s": 2.9, "lifetime_ps": 7.5, "percent_of_heat": 2.2}], "heat_capacity_weighted_anharmonic_linewidth_percent_of_frequency": 7.3, "cubic_forces_at_classical_thermal_displacements_percent_of_harmonic": 21, "four_phonon_percent_of_heat_carrying_phonons_scattering": 16, "tunnelling_percent_of_conductivity": 32}, "ground_state": {"method": "r²SCAN", "program": "our DFT code", "energy_above_hull_meV_per_atom": 3, "magnetic_order_without_4f_moments": "none"}, "notes_on_the_results": {"notes": ["The conductivity would be 14% higher without four-phonon scattering, and unchanged in the relaxation-time approximation.", "Our own correction for the longest sound waves, which phono3py's mesh samples poorly, gives 8% of the conductivity.", "The grains' walls are taken to scatter every phonon. The conductivity in grains includes 0.59 W/(m K) of tunnelling, which was calculated again with the walls' scattering added to the modes' widths. The values by axis within one grain include tunnelling.", "Tunnelling isn't calculated again for the mean values without four-phonon scattering and with one isotope of each element, but is held at 0.59 W/(m K).", "By the fitted force constants, the lowest optical mode at Γ is 71 cm⁻¹, moving the atoms mostly perpendicular to c, with 100% of its kinetic energy on Ho; and the lowest mode of the waves that double the cell, at X, is 65 cm⁻¹, moving the atoms mostly along c, with 43% of its kinetic energy on Ba and 43% on Ho. A mode can be low because its atoms are heavy, so these shares needn't show which atom is held most loosely.", "At 600 K its phonons are strongly damped. Heat then also shifts their frequencies, which is left out, and can change the value by a third or more.", "A separate calculation of its harmonic spectrum, by frozen waves, found no imaginary mode at its own wavevectors."]}, "run_times": {"this_property": ["Drawing of randomly displaced supercells: 2 s on 4 vCPUs (AMD EPYC).", "Our DFT code, r²SCAN single point, 64 runs: from 9 s (72 atoms, 4 k-points) to 30 s (90 atoms, 2×2×2 k-mesh) on 16 vCPUs (AMD EPYC), summing to 16 min.", "Our DFT code, r²SCAN single point, 6 runs (54 atoms): from 17 s (4 k-points) to 29 s (6 k-points) on 4 vCPUs (AMD EPYC), summing to 2.4 min.", "Our DFT code, r²SCAN DFPT permittivity and Born charges with their ground state (18 atoms, 54 k-points, 96-point k-mesh for the field's response in a reduced basis): 1.9 min on 16 vCPUs (AMD EPYC).", "phono3py and FourPhonon, phonon Boltzmann transport with three-phonon scattering and randomly sampled four-phonon processes, after a fit of force constants to given forces (18 atoms, 441 three-phonon q-points): 4.2 min on 16 vCPUs (AMD EPYC).", "Together these used 6.1 vCPU-hours."]}}